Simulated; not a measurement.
{"formula": "C7H4N2O2Se", "space_group": "P2_1", "property": "effective masses", "method": {"name": "r²SCAN+rVV10 without spin–orbit coupling or phonons, as the bare bands' conductivity masses, averaged over each edge's carriers at 300 K", "program": "The DFT code and BoltzTraP2 26.3.1"}, "notes": ["A carrier's mass is the harmonic mean over directions.", "The distance to the next band is the least at one k-point, among the states within 0.1 eV of the edge.", "A density-of-states mass gives the effective density of states at 300 K, and can lie under the conductivity mass where a band isn't parabolic.", "Values are capped at 50 mₑ. A heavier mass is only rough, and the interpolation's noise can make it far too light.", "Coordinates of k are in the reciprocal axes of the conventional cell."], "caution": "The crystal's structure or ground state is in some doubt; see the notes after the results.", "structure": {"cell": {"a": 3.828, "b": 6.843, "c": 14.364, "beta": 98.74}, "sites": [["C", "2a", -0.0223, -0.001, 0.2552], ["C", "2a", -0.0067, 1, 0.1589], ["C", "2a", 0.1066, 0.8429, 0.3119], ["C", "2a", 0.1418, 0.8432, 0.119], ["C", "2a", 0.2564, 0.6826, 0.2732], ["C", "2a", 0.2722, 0.6865, 0.1761], ["C", "2a", 0.324, 0.5548, 0.4594], ["H", "2a", 0.1126, 0.622, 0.8843], ["H", "2a", 0.1384, 0.6203, 0.7122], ["H", "2a", 0.0881, 0.8483, 0.3862], ["H", "2a", 0.1647, 0.8392, 0.0449], ["O", "2a", 0.4567, 0.5325, 0.0492], ["O", "2a", 0.4439, 0.8912, 0.8144], ["N", "2a", 0.2596, 0.6031, 0.5323], ["N", "2a", 0.4353, 0.5285, 0.1333], ["Se", "2a", 0.4404, 0.4612, 0.3462]], "relaxed_in": "r²SCAN+rVV10", "starting_structure": "a measured one from the Crystallography Open Database"}, "values": {"electron_mass_mₑ": 16, "electron_masses_by_direction_mₑ": {"along b": 7.5, "at 2° from a": 22, "at 2° from the normal to the ab plane": "over 50"}, "electron_density_of_states_mass_mₑ": 9.2, "effective_density_of_conduction_states_at_300_K_per_cm3": 6.9e+20, "conduction_bottom_at": "zone-boundary point k = (0.5, 0, −0.5)", "distance_to_the_next_conduction_band_eV": 0.0, "hole_mass_mₑ": 5.4, "hole_masses_by_direction_mₑ": {"along a": 2.6, "normal to the ab plane": 11, "along b": 14}, "hole_density_of_states_mass_mₑ": 5.2, "effective_density_of_valence_states_at_300_K_per_cm3": 3e+20, "valence_top_at": "Γ", "distance_to_the_next_valence_band_eV": 0.0}, "ground_state": {"method": "r²SCAN+rVV10", "program": "dft", "energy_above_hull_meV_per_atom": 512, "magnetic_order": "none"}, "notes_on_the_results": {"notes": ["Electrons, whose edge lies at the zone-boundary point k = (0.5, 0, −0.5): 7.51 mₑ along b, 22.0 at 2° from a and 130 at 2° from the normal to the ab plane, with a harmonic mean of 16.1. Their density-of-states mass, with all bands and valleys, is 9.15 mₑ. At the edge's own wavevector, the next band lies 0.15 eV higher. Among the states within 0.1 eV of the edge, that vertical distance falls to zero.", "The remaining notes are on the crystal's structure and ground state.", "Its volume ends 7% smaller than in the measured structure from which it began. The calculation leaves out thermal and zero-point expansion.", "In our tests on crystals of molecules, so narrow a gap in r²SCAN+rVV10 was typically 25 to 40% narrower than HSE06's, which may itself be too narrow."], "on_the_method": {"known_error": "We have no test on crystals of molecules or on bands as narrow as its electrons' and holes', whose masses depend strongly on the functional, and whose real carriers often hop as small polarons."}}, "run_times": {"this_property": ["r²SCAN+rVV10 single point with band energies, 5 runs (32 atoms, 24 k-points): from 25 s (bands at 48 k-points) to 1.8 min (bands at 320 k-points) on 16 vCPUs (Intel Xeon), summing to 4.5 min.", "BoltzTraP2, band interpolation and Boltzmann transport (32 atoms, 4 bands, 301 irreducible k-points): 3 s on 4 vCPUs (AMD EPYC).", "Together these used 73 vCPU-minutes."]}}